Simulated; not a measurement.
{"formula": "LaAsO4", "space_group": "I4_1/a", "property": "point defect", "of": {"defect": "Cl on O's site"}, "method": {"name": "r²SCAN supercell at one k-point, searched from several starting structures in PBEsol, relaxed in VASP, given its energies by single points in our DFT code, corrected for its size, and set against HSE06's band edges", "program": "VASP 6.6.1 for the supercells' structures, with our DFT code for their energies, our DFT code for the band edges and the permittivity, and pydefect 0.10.1 for the correction", "known_error": "Twenty donors' levels were 0.15 eV from measured ones on average, but the seven deeper than 0.1 eV were 0.4 off and the worst 1.4; formation energies were 0.5 eV off for Schottky and Frenkel pairs, nearly all in halides, and a like calculation of neutral oxygen vacancies was 0.8 eV off. All those tests but the oxygen vacancies' had VASP's energies for the supercells, and not our DFT code's. The cells weren't relaxed again in our DFT code, which would usually change the energies only slightly. A capture's relaxation and emission peak are more sensitive to that."}, "notes": ["Charges from +1 to −1 were calculated, in a supercell of 60 atoms whose images lie 10.1 Å apart. There, at one mean-value k-point, away from Γ, VASP relaxed ten defect structures with PBEsol, and then, with r²SCAN, the best at each charge that the defect held. A relaxation stops, often at its first step in the second functional, once it is predicted to gain under 4 meV more in the first or 8 meV in the second, and that gain is counted. One that runs out of steps may have up to 50 meV left. The size correction (after Kumagai and Oba) uses a static permittivity of 12.6 to 15.5 by axis.", "The remaining notes are on the crystal's structure and ground state.", "A real form can lie above another if it is made at high pressure or temperature. DFT can also misrank two forms, as r²SCAN puts rutile above anatase, and hcp Co above bcc.", "The gap in r²SCAN is typically 20 to 30% too narrow, by our tests."], "caution": "Some of these results are doubtful; see the notes after them.", "values": {"host_band_gap_eV": 6.28, "stable_charges": [1, -1], "transition_levels": [{"charges": "+1/-1", "above_valence_band_eV": 4.06, "below_conduction_band_eV": 2.22}], "formation_energy_with_fermi_level_at_valence_band_top_eV": {"+1": -1.05, "0": 3.31, "-1": 7.06}, "formation_energy_with_fermi_level_in_mid_gap_eV": 2.08, "growth_for_these_energies": {"favours_the_defect": "most", "chemical_potentials_from_elements_at_0_K_eV": {"Cl": -1.21, "O": -1.96}, "in_equilibrium_with": ["solid As₂O₃ from the Materials Project", "solid LaCl₃ from the Materials Project", "solid La₅As₄O₁₂Cl₃ (structure by analogy)"]}, "capture_of_a_carrier": {"charge_before": -1, "captures": "hole", "zero_phonon_line_eV": 3.74, "relaxation_energy_eV": 1.37, "mean_phonon_energy_meV": 60, "huang_rhys_factor": 22.6, "classical_barrier_to_nonradiative_capture_eV": 1.04, "emission_peak_if_radiative_eV": 2.38, "emission_width_at_300_K_eV": 0.74}}, "structure": {"origin_choice": 2, "cell": {"a": 5.189, "c": 11.881}, "sites": [["La", "4a", 0, 0.25, 0.125], ["As", "4b", 0, 0.25, 0.625], ["O", "16f", 0.129, 0.0061, 0.7014]], "relaxed_in": "r²SCAN", "starting_structure": "a calculated one from the Materials Project"}, "ground_state": {"method": "r²SCAN", "program": "our DFT code", "energy_above_hull_meV_per_atom": 8, "magnetic_order": "none"}, "notes_on_the_results": {"notes": ["Aligned by the mean electrostatic potential, HSE06's valence-band top lies 0.80 eV below r²SCAN's, and its conduction-band bottom 0.52 eV above r²SCAN's, whose gap is 4.96 eV with the supercell's settings. Unless it is said below, a deep level stays put while those edges move, so its depth changes by that edge's shift.", "The formation energies and levels are from single points in our DFT code with r²SCAN, at the same k-point, on the structures that VASP relaxed: the perfect cell's and the defect's at charges of +1, 0 and −1. The elements' energies are our DFT code's too, as the chemical potentials are. The structures, the spins, the orbitals that decide which states count and the relaxation that follows a capture are VASP's. So are r²SCAN's own gap and band edges above, and the energy by which the perfect crystal traps a carrier, which therefore compares only roughly with the energies here.", "The level (+1/−1) takes more than one electron at once (negative U), and there the charge 0 lies 0.31 eV higher.", "At a charge of +1, it has 1 As at 2.37 Å, 2 La at 2.81 Å and 4 O at 2.82 to 2.89 Å, where O had 1 As at 1.70 Å, 2 La at 2.51 to 2.54 Å and 4 O at 2.72 to 2.84 Å, and one As atom has moved 0.9 Å away from the defect's site. At a charge of −1, it has 1 As at 2.42 Å, 2 La at 2.75 to 2.78 Å and 1 O at 2.86 Å, where O had 1 As at 1.70 Å, 2 La at 2.51 to 2.54 Å and 1 O at 2.84 Å, and one As atom has moved 0.9 Å away from the defect's site.", "At a charge of −1 the defect can capture a hole from the valence-band top, which frees 3.74 eV. The atoms then move, by 3.4 amu^½ Å in mass-weighted distance, and give 1.37 eV to phonons, so the emission peaks at 2.38 eV. Of that relaxation, 0.36 eV is the correction for the cell's size, mostly for the ions' polarisation beyond it. The motion and its forces are only those within the cell. By the forces that set off that motion, the phonons' mean energy is 60 meV, and so the Huang–Rhys factor is 23. That makes the band 0.68 eV wide at half its height in the cold, and 0.74 eV at 300 K. The two states' parabolas cross 1.0 eV up, which is the classical barrier to capture without light. Any error in HSE06's gap passes into these energies. This capture is at the level (0/−1), 3.74 eV above the valence-band top and 2.53 eV below the conduction-band bottom. That isn't among the levels above, since the state at a charge of 0 misses being stable by 0.31 eV where it comes nearest. In that state, with one unpaired electron and 79% of the atoms' spin on one As and two O, it has 1 As at 2.42 Å, 2 La at 2.75 Å and 2 O at 2.88 to 2.92 Å, where O had 1 As at 1.70 Å, 2 La at 2.51 to 2.54 Å and 2 O at 2.84 Å, and one As atom has moved 0.8 Å away from the defect's site. Stiff modes rule the phonons' mean energy, so the Huang–Rhys factor is a lower bound. The hole is taken from its band's edge, though by this method it first traps itself in this crystal, by 0.72 eV, which would lower the zero-phonon line by as much. In our tests in GaN, this method's emission peaks were 0.15 to 0.9 eV too low.", "Much of the conduction-band bottom lies on La, whose 4f levels r²SCAN misplaces, so the defect's levels are less sure than usual.", "Cl₂ and O₂ are taken as no richer than at 1000 K and 1 bar, and all else is at 0 K. With the Fermi level less than 1.05 eV above the valence-band top its energy is below zero, so it would form until it had pushed the Fermi level back. The supercell's shape and volume were held, and the strain around this Cl reaches its images, so the formation energies may be too high or too low.", "Only the nearest neighbours are listed, so longer bonds may be left out. HSE06 often makes so wide a gap too narrow, by a few tenths of an eV or, in the widest, by over 2 eV, so levels may lie further from one edge or both than is given, and one just inside the true gap may be missed. The edges' error also passes into the formation energies of charged states, and of those with a shallow or localised carrier.", "The remaining notes are on the crystal's structure and ground state.", "The crystal lies 8 meV per atom above another structure of this formula, one from the Materials Project in space group P2_1/c."]}, "run_times": {"this_property": ["Our DFT code, r²SCAN single point (12 atoms, 75 k-points): 8 s on 4 vCPUs (Intel Xeon).", "Our DFT code, HSE06 single point with band energies (12 atoms, 32 k-points, bands at 4 k-points): 36 s on 16 vCPUs (Intel Xeon).", "Our DFT code, r²SCAN single point with band energies (12 atoms, 128 k-points, bands at 4 k-points): 7 s on 4 vCPUs (Intel Xeon).", "Our DFT code, r²SCAN DFPT Γ-point phonons, permittivity and Born charges with their ground state (12 atoms, 75 k-points, further k-points of its own for the field's response): 13 s on 16 vCPUs (AMD EPYC).", "pydefect, finite-size charge corrections, 10 runs: 2 to 3 s each on 4 vCPUs (AMD EPYC), summing to 24 s.", "Our DFT code, r²SCAN single point, 4 runs (60 atoms, 1 k-point): from 11 s (charged cell) to 32 s (spin-polarised) on 4 vCPUs (Intel Xeon), summing to 74 s.", "Its runs, timed or not, include those on the perfect crystal, and any on an element, but not those behind its hull of competing phases."]}}